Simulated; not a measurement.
{"series": "Ions by the loss of X from Te(OiPr)X, in the gas", "what_changes": "the ligand X", "about": "These values are gathered from the members' own records, and the series may have further members that aren't given here. A pair of members is compared in the methods that have both. The methods disagree on it if two put it in opposite orders, each by more than any stated margin, and it's otherwise too close to tell if one is within that margin. Signs are counted likewise. A percentage is null where the mean size is within the margin. Agreement between methods doesn't show that they're right.", "quantities": [{"quantity": "the threshold at 0 K of dissociative attachment, with the electron on what is lost, in eV", "methods_and_checks": ["A threshold is the least energy that an electron has to bring for the parts at rest, with no barrier or resonance calculated, and a negative one means that the step gives out energy. Single points in PySCF, in a triple-zeta basis with diffuse functions (quadruple zeta for CCSD(T)), on ωB97X-D3(BJ) structures, with a shared spin–orbit shift and, unless the value is vertical, zero-point energy. A member may never have been made. Each ion has the lowest form that any start reached. Other isomers weren't searched for, and may lie lower. Thresholds of attachment aren't checked against measurements."], "members": [{"member": "e⁻ + TeCl(OiPr) → Te(OiPr) + Cl⁻ (X = Cl)", "ωB97M-V": -0.87, "PBE0-D3(BJ)": -0.76, "r²SCAN-D4": -0.82, "B2GP-PLYP-D3(BJ)": -0.84, "CCSD(T)": -0.8}, {"member": "e⁻ + Te(OH)(OiPr) → Te(OiPr) + OH⁻ (X = OH, hydroxo)", "ωB97M-V": 1.12, "PBE0-D3(BJ)": 1.18, "r²SCAN-D4": 1.15, "B2GP-PLYP-D3(BJ)": 1.07, "CCSD(T)": 1.13}, {"member": "e⁻ + Te(OiPr)2 → Te(OiPr) + OiPr⁻ (X = OiPr, isopropoxo)", "ωB97M-V": 0.69, "PBE0-D3(BJ)": 0.69, "r²SCAN-D4": 0.61, "B2GP-PLYP-D3(BJ)": 0.71, "CCSD(T)": 0.76}], "agreement": {"margin": 0.05, "all methods": {"on_each_member's_sign": {"agree": 3, "disagree": 0}, "on_each_pair's_order": {"agree": 3, "disagree": 0}}, "PBE0-D3(BJ) against ωB97M-V": {"on_each_member's_sign": {"agree": 3, "disagree": 0}, "on_each_pair's_order": {"agree": 3, "disagree": 0}, "mean_difference": 0.0567, "mean_absolute_difference_as_percent_of_the_mean_size": 6.3, "mean_absolute_difference_in_changes_between_members_as_percent_of_their_mean_size": 5.5}, "r²SCAN-D4 against ωB97M-V": {"on_each_member's_sign": {"agree": 3, "disagree": 0}, "on_each_pair's_order": {"agree": 3, "disagree": 0}, "mean_difference": 0.0, "mean_absolute_difference_as_percent_of_the_mean_size": 6.0, "mean_absolute_difference_in_changes_between_members_as_percent_of_their_mean_size": 6.5}, "B2GP-PLYP-D3(BJ) against ωB97M-V": {"on_each_member's_sign": {"agree": 3, "disagree": 0}, "on_each_pair's_order": {"agree": 3, "disagree": 0}, "mean_difference": 0.0, "mean_absolute_difference_as_percent_of_the_mean_size": 3.7, "mean_absolute_difference_in_changes_between_members_as_percent_of_their_mean_size": 4.0}, "CCSD(T) against ωB97M-V": {"on_each_member's_sign": {"agree": 3, "disagree": 0}, "on_each_pair's_order": {"agree": 3, "disagree": 0}, "mean_difference": 0.05, "mean_absolute_difference_as_percent_of_the_mean_size": 5.6, "mean_absolute_difference_in_changes_between_members_as_percent_of_their_mean_size": 3.0}}}, {"quantity": "the threshold at 0 K of dissociative ionisation, in eV", "methods_and_checks": ["A threshold is the least energy that an electron has to bring for the parts at rest, with no barrier or resonance calculated, and a negative one means that the step gives out energy. Single points in PySCF, in a triple-zeta basis with diffuse functions (quadruple zeta for CCSD(T)), on ωB97X-D3(BJ) structures, with a shared spin–orbit shift and, unless the value is vertical, zero-point energy. A member may never have been made. Each ion has the lowest form that any start reached. Other isomers weren't searched for, and may lie lower. The check that follows covers only the members that are marked as within it. On 16 measured thresholds of dissociative ionisation (of halomethanes, three hydrides and three carbonyls), ωB97M-V is off by a mean of 0.25 eV (2.1%), which passes the limit of 3% that was set beforehand, as do its trends."], "members": [{"member": "e⁻ + TeCl(OiPr) → Te(OiPr)⁺ + Cl + 2 e⁻ (X = Cl)", "ωB97M-V": 10.79, "PBE0-D3(BJ)": 10.75, "r²SCAN-D4": 10.68, "B2GP-PLYP-D3(BJ)": 10.63, "CCSD(T)": 10.77}, {"member": "e⁻ + Te(OH)(OiPr) → Te(OiPr)⁺ + OH + 2 e⁻ (X = OH, hydroxo)", "ωB97M-V": 10.89, "PBE0-D3(BJ)": 10.75, "r²SCAN-D4": 10.69, "B2GP-PLYP-D3(BJ)": 10.77, "CCSD(T)": 10.96}, {"member": "e⁻ + Te(OiPr)2 → Te(OiPr)⁺ + OiPr + 2 e⁻ (X = OiPr, isopropoxo)", "ωB97M-V": 10.49, "PBE0-D3(BJ)": 10.31, "r²SCAN-D4": 10.21, "B2GP-PLYP-D3(BJ)": 10.45, "CCSD(T)": 10.64}], "agreement": {"margin": 0.05, "all methods": {"on_each_member's_sign": {"agree": 3, "disagree": 0}, "on_each_pair's_order": {"agree": 2, "disagree": 0, "too_close_to_tell": 1}}, "PBE0-D3(BJ) against ωB97M-V": {"on_each_member's_sign": {"agree": 3, "disagree": 0}, "on_each_pair's_order": {"agree": 2, "disagree": 0, "too_close_to_tell": 1}, "mean_difference": -0.12, "mean_absolute_difference_as_percent_of_the_mean_size": 1.1, "mean_absolute_difference_in_changes_between_members_as_percent_of_their_mean_size": 35.0}, "r²SCAN-D4 against ωB97M-V": {"on_each_member's_sign": {"agree": 3, "disagree": 0}, "on_each_pair's_order": {"agree": 2, "disagree": 0, "too_close_to_tell": 1}, "mean_difference": -0.197, "mean_absolute_difference_as_percent_of_the_mean_size": 1.8, "mean_absolute_difference_in_changes_between_members_as_percent_of_their_mean_size": 42.5}, "B2GP-PLYP-D3(BJ) against ωB97M-V": {"on_each_member's_sign": {"agree": 3, "disagree": 0}, "on_each_pair's_order": {"agree": 3, "disagree": 0}, "mean_difference": -0.107, "mean_absolute_difference_as_percent_of_the_mean_size": 1.0, "mean_absolute_difference_in_changes_between_members_as_percent_of_their_mean_size": 30.0}, "CCSD(T) against ωB97M-V": {"on_each_member's_sign": {"agree": 3, "disagree": 0}, "on_each_pair's_order": {"agree": 3, "disagree": 0}, "mean_difference": 0.0667, "mean_absolute_difference_as_percent_of_the_mean_size": 0.7, "mean_absolute_difference_in_changes_between_members_as_percent_of_their_mean_size": 42.5}}}, {"quantity": "the threshold at 0 K of dissociative attachment, with the electron on what remains, in eV", "methods_and_checks": ["A threshold is the least energy that an electron has to bring for the parts at rest, with no barrier or resonance calculated, and a negative one means that the step gives out energy. Single points in PySCF, in a triple-zeta basis with diffuse functions (quadruple zeta for CCSD(T)), on ωB97X-D3(BJ) structures, with a shared spin–orbit shift and, unless the value is vertical, zero-point energy. A member may never have been made. Each ion has the lowest form that any start reached. Other isomers weren't searched for, and may lie lower. Thresholds of attachment aren't checked against measurements."], "members": [{"member": "e⁻ + TeCl(OiPr) → Te(OiPr)⁻ + Cl (X = Cl)", "ωB97M-V": 0.85, "PBE0-D3(BJ)": 0.94, "r²SCAN-D4": 0.96, "B2GP-PLYP-D3(BJ)": 0.86, "CCSD(T)": 0.82}, {"member": "e⁻ + Te(OH)(OiPr) → Te(OiPr)⁻ + OH (X = OH, hydroxo)", "ωB97M-V": 0.95, "PBE0-D3(BJ)": 0.94, "r²SCAN-D4": 0.97, "B2GP-PLYP-D3(BJ)": 1.0, "CCSD(T)": 1.01}, {"member": "e⁻ + Te(OiPr)2 → Te(OiPr)⁻ + OiPr (X = OiPr, isopropoxo)", "ωB97M-V": 0.54, "PBE0-D3(BJ)": 0.5, "r²SCAN-D4": 0.48, "B2GP-PLYP-D3(BJ)": 0.68, "CCSD(T)": 0.69}], "agreement": {"margin": 0.05, "all methods": {"on_each_member's_sign": {"agree": 3, "disagree": 0}, "on_each_pair's_order": {"agree": 2, "disagree": 0, "too_close_to_tell": 1}}, "PBE0-D3(BJ) against ωB97M-V": {"on_each_member's_sign": {"agree": 3, "disagree": 0}, "on_each_pair's_order": {"agree": 2, "disagree": 0, "too_close_to_tell": 1}, "mean_difference": 0.0133, "mean_absolute_difference_as_percent_of_the_mean_size": 6.0, "mean_absolute_difference_in_changes_between_members_as_percent_of_their_mean_size": 31.7}, "r²SCAN-D4 against ωB97M-V": {"on_each_member's_sign": {"agree": 3, "disagree": 0}, "on_each_pair's_order": {"agree": 2, "disagree": 0, "too_close_to_tell": 1}, "mean_difference": 0.0233, "mean_absolute_difference_as_percent_of_the_mean_size": 8.1, "mean_absolute_difference_in_changes_between_members_as_percent_of_their_mean_size": 41.5}, "B2GP-PLYP-D3(BJ) against ωB97M-V": {"on_each_member's_sign": {"agree": 3, "disagree": 0}, "on_each_pair's_order": {"agree": 3, "disagree": 0}, "mean_difference": 0.0667, "mean_absolute_difference_as_percent_of_the_mean_size": 8.5, "mean_absolute_difference_in_changes_between_members_as_percent_of_their_mean_size": 31.7}, "CCSD(T) against ωB97M-V": {"on_each_member's_sign": {"agree": 3, "disagree": 0}, "on_each_pair's_order": {"agree": 3, "disagree": 0}, "mean_difference": 0.06, "mean_absolute_difference_as_percent_of_the_mean_size": 10.3, "mean_absolute_difference_in_changes_between_members_as_percent_of_their_mean_size": 43.9}}}]}